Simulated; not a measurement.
{"material": "amorphous SiO₂/largely crystalline HfO₂ with an oxide layer of 50% Cs and 50% Sc", "family": "dipole layers between amorphous silica and largely crystalline hafnia", "design": {"dopant": "Cs", "codopant": "Sc", "share": 50}, "added_cations_1e14_per_cm2": {"Cs": 3.63, "Sc": 3.63}, "method": "Learned potentials made this structure. NEP89 quenched the two films, and PET-MAD relaxed them, and then, with every mass set to 25 u, melted the middle of the stack at 5000 K, held it at 3200 K for 4.5 ps, cooled it to 1400 K in 9 ps and then to 100 K, and relaxed it. r²SCAN at 500 eV (PAW, Γ point, dipole correction) then relaxed it for up to 12 steps, towards 0.12 eV/Å. Atoms tagged 0 stayed where the potentials put them, and those tagged 2 moved as one body. The undoped stacks' and crystalline oxides' values were calculated beforehand in the DFT code, with the same PAW files. A threshold shift is the vacuum step of a blank, which is the same stack with a layer of HfO₂, less this stack's.", "check_against_measurements": "This method missed its check: for six elements, differences between mean shifts were 0.32 V off, where 0.25 was allowed and predicting no change gives 0.44. That supports a large change's direction, and not its size. The other quantities are unchecked. No measured shift was compared for Cs. Measured with Sc alone, in other stacks: −0.05 V for a whole film of its oxide, with fixed charge taken out (Adachi et al., ECS Transactions 11(4), 157, 2007).", "limits": "There is no silicon channel, gate metal or fixed charge, and the layer was put at the interface by hand. The potentials have no explicit long-range electrostatics. PET-MAD's energies favour large dipoles more than r²SCAN's do, so it probably exaggerates differences between layers. The slab's free faces can set its gap. The melt's height is fixed by an assumed volume for each oxide, which the added thickness mostly repeats.", "note": "This is one small glass. Its step scatters from glass to glass by 0.6 to 1.2 V, depending on the layer, so only the mean of many is a prediction. A state's shares are as the DFT code divides it among the atoms, and another division would give other shares.", "zero_of_the_shifts": "The blank only adds HfO₂ to HfO₂, which should shift nothing, yet its vacuum step lies 0.26 ± 0.05 V from that of the stack with no layer, for an unknown cause. So the zero of these shifts is unsure by about that much, and those from the blank were mostly more negative than the measured ones.", "threshold_shift_of_all_cells_V": {"mean": -1.004, "standard_error": 0.094, "cells": 127, "mean_from_the_stack_with_no_layer": -0.738}, "r2SCAN": {"vacuum_step_hafnia_less_silica_eV": -1.707, "slab_gap_eV": 3.136, "highest_filled_state_shares": {"O": 0.94, "Si": 0.05, "Hf": 0.0, "Cs": 0.0, "Sc": 0.0}, "lowest_empty_state_shares": {"O": 0.4, "Si": 0.0, "Hf": 0.59, "Cs": 0.0, "Sc": 0.01}, "threshold_shift_V": 0.084, "largest_force_left_eV_per_angstrom": 0.081, "dopants": {"Cs": {"effective_coordination_number": 5.7, "oxygen_bond_angstrom": 3.096, "share_of_its_oxygens_on_Si": 0.57, "share_of_its_oxygens_on_Hf": 0.38}, "Sc": {"effective_coordination_number": 4.49, "oxygen_bond_angstrom": 2.06, "share_of_its_oxygens_on_Si": 0.14, "share_of_its_oxygens_on_Hf": 0.71}}, "Si_O_Si_bridges": 47, "oxygens_on_one_Si": 3, "O_O_bonds": 0}, "structure_from_the_learned_potentials": {"cell_angstrom": [10.5, 10.5, 29.0], "elements": "O Si O Si O O O Si Si Si Si O O O O O O O Si O O O O O O O O Si Si O O O Si Si Si Si O O O O O Si O Si Si O O Si O O O Si Si Si O O Si O O O O O O O O O O Si Si O O Si O O O O Hf O Hf O Hf O O O O O O O Hf O O O O Hf O Hf Hf Hf Hf Hf O O O O O O O O Hf Hf O O O O O O O O Hf Hf O O Hf O Hf O O Hf O Hf O Hf O O Hf O Hf O Hf Hf O Hf O O O Cs Cs Sc O O O Sc O O Cs Sc Cs Sc O O", "tags": "1110001101110111100011001101110100101100111100011110000000010000010000011221121111111212211212212211222212111121112221121222222221121121221211221111111111111111", "positions_angstrom": [[8.658, 6.263, 12.14], [3.842, 3.033, 13.009], [6.58, 2.31, 9.899], [8.991, 2.382, 6.148], [5.299, 9.043, 7.047], [9.316, 6.219, 5.062], [2.744, 1.758, 13.09], [9.299, 1.095, 11.268], [4.609, 7.704, 7.63], [2.234, 5.155, 11.148], [6.704, 2.618, 11.496], [1.598, 9.833, 9.699], [9.418, 9.768, 7.41], [0.222, 1.84, 11.724], [6.942, 5.494, 9.333], [2.893, 6.572, 11.142], [4.431, 5.071, 9.322], [3.86, 3.095, 7.936], [1.38, 1.75, 6.507], [6.755, 5.609, 5.055], [3.098, 4.097, 12.08], [4.992, 7.57, 9.222], [10.026, 8.776, 5.061], [5.055, 3.831, 5.796], [7.312, 4.081, 11.708], [8.902, 1.232, 9.688], [8.08, 2.36, 7.502], [5.526, 6.116, 9.831], [10.061, 6.291, 11.256], [0.32, 7.713, 11.689], [10.437, 7.407, 7.26], [7.933, 1.622, 12.07], [5.292, 5.45, 5.728], [2.692, 6.386, 6.079], [2.451, 0.6, 9.165], [8.342, 5.941, 8.688], [5.936, 6.344, 11.423], [9.593, 5.786, 9.742], [0.071, 2.704, 6.42], [8.96, 0.892, 5.444], [2.048, 4.387, 9.665], [1.754, 1.179, 11.897], [0.654, 5.183, 11.756], [0.472, 9.229, 10.946], [9.948, 10.167, 5.911], [8.339, 5.241, 7.247], [8.464, 3.611, 5.229], [7.554, 1.541, 8.81], [9.608, 10.058, 11.593], [1.513, 10.066, 12.139], [5.293, 2.462, 12.335], [4.161, 2.634, 6.413], [5.199, 0.071, 7.562], [8.218, 5.172, 5.628], [0.951, 0.298, 5.909], [2.693, 2.35, 5.742], [10.4, 7.28, 5.629], [2.547, 5.174, 7.172], [3.906, 0.121, 8.541], [10.109, 8.633, 9.689], [8.208, 7.57, 8.529], [5.4, 6.366, 7.095], [3.919, 6.022, 5.045], [6.625, 0.3, 8.27], [1.715, 1.569, 8.07], [2.646, 1.458, 10.548], [4.995, 1.237, 6.436], [9.597, 8.398, 8.26], [3.162, 4.442, 8.5], [3.12, 7.67, 6.973], [1.366, 6.71, 5.227], [7.15, 5.593, 12.272], [1.485, 5.933, 16.362], [1.811, 9.694, 23.951], [1.812, 6.196, 23.955], [8.132, 2.943, 19.423], [4.056, 4.465, 19.832], [1.809, 2.694, 23.951], [6.509, 9.685, 18.438], [0.125, 6.214, 20.22], [3.946, 0.969, 19.888], [2.796, 6.176, 19.991], [2.81, 2.721, 19.938], [5.342, 6.213, 20.316], [7.655, 0.85, 18.116], [4.216, 4.447, 21.942], [7.723, 8.078, 18.243], [9.466, 4.452, 21.94], [2.962, 7.945, 23.527], [5.015, 1.164, 18.136], [0.082, 7.992, 18.268], [9.469, 7.944, 21.942], [2.622, 7.969, 18.172], [2.958, 0.945, 23.524], [6.737, 0.947, 22.138], [1.377, 6.205, 18.398], [0.376, 9.694, 22.422], [5.627, 6.196, 22.426], [3.895, 7.868, 19.902], [9.174, 7.983, 19.754], [9.463, 0.951, 21.939], [1.491, 4.447, 22.137], [9.502, 9.698, 23.89], [9.5, 2.699, 23.891], [5.348, 9.766, 20.157], [9.504, 6.196, 23.897], [5.535, 9.62, 16.586], [8.145, 6.034, 19.709], [1.346, 9.646, 18.693], [9.442, 4.438, 19.866], [6.741, 4.448, 22.136], [4.386, 6.113, 16.027], [0.079, 2.664, 20.276], [5.182, 7.807, 18.329], [4.212, 0.946, 21.941], [7.063, 6.196, 23.954], [4.253, 9.697, 23.899], [2.28, 2.592, 16.523], [6.461, 2.614, 18.222], [8.208, 0.947, 23.523], [2.791, 9.638, 20.134], [4.253, 6.194, 23.895], [8.212, 7.945, 23.525], [1.496, 7.946, 22.135], [2.959, 4.444, 23.525], [7.06, 2.698, 23.952], [6.743, 7.945, 22.137], [5.623, 2.697, 22.425], [7.062, 9.695, 23.952], [9.144, 1.001, 19.696], [0.082, 0.91, 18.282], [5.624, 9.695, 22.426], [8.123, 9.756, 20.009], [0.107, 9.671, 20.272], [0.373, 2.697, 22.422], [5.506, 4.47, 18.406], [8.21, 4.447, 23.525], [1.487, 0.946, 22.135], [1.457, 2.675, 18.418], [0.375, 6.197, 22.426], [5.349, 2.63, 20.265], [6.61, 6.291, 18.429], [4.218, 7.952, 21.944], [4.25, 2.696, 23.894], [6.773, 5.505, 13.821], [4.284, 8.906, 11.712], [7.594, 0.567, 14.965], [5.952, 4.845, 15.489], [2.743, 4.522, 18.172], [4.122, 3.633, 14.5], [2.56, 0.793, 18.311], [3.559, 0.901, 16.553], [0.149, 4.372, 18.255], [7.268, 5.668, 16.722], [9.578, 4.608, 14.978], [2.933, 4.633, 16.117], [0.745, 8.298, 14.535], [4.113, 8.165, 16.596], [6.493, 2.992, 16.299], [2.824, 9.688, 16.114]]}, "structure_after_r2SCAN": {"cell_angstrom": [10.5, 10.5, 29.0], "elements": "O Si O Si O O O Si Si Si Si O O O O O O O Si O O O O O O O O Si Si O O O Si Si Si Si O O O O O Si O Si Si O O Si O O O Si Si Si O O Si O O O O O O O O O O Si Si O O Si O O O O Hf O Hf O Hf O O O O O O O Hf O O O O Hf O Hf Hf Hf Hf Hf O O O O O O O O Hf Hf O O O O O O O O Hf Hf O O Hf O Hf O O Hf O Hf O Hf O O Hf O Hf O Hf Hf O Hf O O O Cs Cs Sc O O O Sc O O Cs Sc Cs Sc O O", "tags": "1110001101110111100011001101110100101100111100011110000000010000010000011221121111111212211212212211222212111121112221121222222221121121221211221111111111111111", "positions_angstrom": [[8.656, 6.273, 12.073], [3.864, 2.874, 12.869], [6.632, 2.331, 9.842], [8.991, 2.382, 6.148], [5.299, 9.043, 7.047], [9.316, 6.219, 5.062], [2.808, 1.584, 13.053], [9.325, 1.052, 11.232], [4.609, 7.704, 7.63], [2.204, 5.068, 11.145], [6.743, 2.608, 11.428], [1.587, 9.809, 9.679], [9.418, 9.768, 7.41], [0.248, 1.782, 11.713], [6.938, 5.491, 9.322], [2.907, 6.455, 11.204], [4.426, 5.067, 9.321], [3.86, 3.095, 7.936], [1.38, 1.75, 6.507], [6.755, 5.609, 5.055], [3.011, 3.936, 12.042], [4.971, 7.573, 9.223], [10.026, 8.776, 5.061], [5.055, 3.831, 5.796], [7.309, 4.075, 11.692], [8.928, 1.171, 9.656], [8.08, 2.36, 7.502], [5.522, 6.12, 9.804], [10.072, 6.258, 11.212], [0.357, 7.658, 11.64], [10.437, 7.407, 7.26], [7.971, 1.629, 12.015], [5.292, 5.45, 5.728], [2.692, 6.386, 6.079], [2.446, 0.574, 9.145], [8.342, 5.941, 8.688], [5.935, 6.355, 11.384], [9.608, 5.755, 9.706], [0.071, 2.704, 6.42], [8.96, 0.892, 5.444], [2.032, 4.358, 9.644], [1.764, 1.082, 11.868], [0.623, 5.117, 11.731], [0.474, 9.191, 10.936], [9.948, 10.167, 5.911], [8.339, 5.241, 7.247], [8.464, 3.611, 5.229], [7.582, 1.516, 8.784], [9.592, 10.016, 11.601], [1.499, 9.987, 12.116], [5.309, 2.367, 12.194], [4.161, 2.634, 6.413], [5.199, 0.071, 7.562], [8.218, 5.172, 5.628], [0.951, 0.298, 5.909], [2.693, 2.35, 5.742], [10.4, 7.28, 5.629], [2.547, 5.174, 7.172], [3.906, 0.121, 8.541], [10.093, 8.625, 9.688], [8.208, 7.57, 8.529], [5.4, 6.366, 7.095], [3.919, 6.022, 5.045], [6.625, 0.3, 8.27], [1.715, 1.569, 8.07], [2.649, 1.412, 10.537], [4.995, 1.237, 6.436], [9.597, 8.398, 8.26], [3.162, 4.442, 8.5], [3.12, 7.67, 6.973], [1.366, 6.71, 5.227], [7.151, 5.607, 12.208], [1.347, 5.724, 15.885], [1.647, 9.44, 23.417], [1.648, 5.942, 23.422], [7.978, 2.682, 18.915], [3.896, 4.2, 19.299], [1.645, 2.44, 23.418], [6.337, 9.422, 17.924], [-0.034, 5.954, 19.695], [3.795, 0.735, 19.348], [2.638, 5.927, 19.491], [2.648, 2.471, 19.426], [5.178, 5.937, 19.789], [7.5, 0.576, 17.617], [4.052, 4.192, 21.408], [7.567, 7.824, 17.724], [9.301, 4.198, 21.407], [2.798, 7.691, 22.993], [4.847, 0.949, 17.584], [-0.082, 7.746, 17.747], [9.305, 7.69, 21.408], [2.458, 7.718, 17.677], [2.794, 0.69, 22.99], [6.572, 0.693, 21.604], [1.209, 5.957, 17.91], [0.212, 9.44, 21.888], [5.462, 5.942, 21.892], [3.723, 7.619, 19.383], [9.019, 7.74, 19.233], [9.298, 0.697, 21.405], [1.327, 4.192, 21.603], [9.338, 9.444, 23.356], [9.336, 2.445, 23.358], [5.191, 9.538, 19.637], [9.34, 5.942, 23.364], [5.332, 9.383, 16.068], [7.977, 5.814, 19.285], [1.206, 9.405, 18.164], [9.261, 4.187, 19.334], [6.576, 4.193, 21.602], [4.292, 5.91, 15.671], [-0.083, 2.416, 19.746], [5.035, 7.589, 17.842], [4.048, 0.692, 21.408], [6.899, 5.942, 23.421], [4.089, 9.443, 23.366], [2.084, 2.374, 16.023], [6.339, 2.353, 17.692], [8.043, 0.692, 22.99], [2.632, 9.394, 19.61], [4.089, 5.94, 23.361], [8.048, 7.691, 22.992], [1.332, 7.691, 21.602], [2.794, 4.19, 22.992], [6.896, 2.444, 23.419], [6.579, 7.69, 21.604], [5.458, 2.443, 21.892], [6.898, 9.441, 23.418], [8.989, 0.737, 19.167], [-0.088, 0.657, 17.736], [5.46, 9.441, 21.893], [7.955, 9.493, 19.498], [-0.056, 9.435, 19.734], [0.209, 2.442, 21.889], [5.31, 4.202, 17.825], [8.046, 4.192, 22.991], [1.323, 0.691, 21.601], [1.288, 2.43, 17.905], [0.211, 5.943, 21.892], [5.19, 2.39, 19.742], [6.465, 6.052, 17.995], [4.054, 7.698, 21.411], [4.085, 2.442, 23.36], [6.76, 5.551, 13.74], [4.189, 8.752, 11.878], [7.522, 0.193, 14.569], [5.894, 4.603, 15.223], [2.559, 4.275, 17.696], [4.182, 3.441, 14.347], [2.396, 0.558, 17.798], [3.357, 0.655, 16.008], [-0.027, 4.121, 17.731], [7.298, 5.293, 16.449], [9.516, 4.075, 14.614], [2.816, 4.444, 15.684], [0.153, 8.095, 14.504], [3.928, 7.916, 16.109], [6.546, 2.7, 15.801], [2.598, 9.44, 15.623]]}, "run_times": ["melt and quench of 2 cells with the learned potential PET-MAD, 64 runs (160 atoms): 2,066 to 4,854 s each on 4 vCPUs (AMD EPYC, Intel Xeon).", "r²SCAN relaxation, 127 runs (160 atoms): 124 to 1,353 s each on 16 vCPUs (AMD EPYC, Intel Xeon).", "HSE06 single point, 4 runs (160 atoms): 469 to 1,361 s each on 16 vCPUs (AMD EPYC, Intel Xeon)."]}